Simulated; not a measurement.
{"formula": "CaSc5In3", "space_group": "P6_3/mcm", "property": "plasma frequency and Fermi velocity", "method": {"name": "r²SCAN", "program": "The DFT code and BoltzTraP2 26.3.1", "known_error": "In our tests on 28 metals, its plasma frequencies missed the measured ones by 13% in the median and were mostly too high, most of all in the magnets Fe and FeSn, at 1.7 and 2.6 times the measured."}, "notes": ["BoltzTraP2 interpolated the bands from 12710 irreducible k-points. The sums over the Fermi surface are at 300 K, without spin–orbit coupling. The plasma frequency is Drude's, unscreened. All electrons are taken to have one mean free path λ, which isn't calculated. Correlations that make electrons heavier are left out.", "These are the figures of the magnetic order that is given, and can change much with that order.", "The remaining notes are on the crystal's structure and ground state.", "r²SCAN can give a metal moments that are too large, or that the real one lacks, and can choose the wrong order."], "caution": "Some of these results are doubtful; see the notes after them.", "structure": {"cell": {"a": 8.814, "c": 6.436}, "sites": [["Ca", "2b", 0, 0, 0], ["Sc", "4d", "1/3", "2/3", 0], ["Sc", "6g", 0.3364, 0, 0.25], ["In", "6g", 0.6631, 0, 0.25]], "relaxed_in": "r²SCAN", "starting_structure": "a calculated one from the Alexandria database"}, "values": {"plasma_frequency_eV": 1.91, "rms_fermi_velocity_1e5_m_per_s": 2.23, "resistivity_times_mean_free_path_1e-16_ohm_m2": 35.3, "lowest_plasma_frequency_eV": 1.61, "highest_plasma_frequency_eV": 2.41, "resistivity_times_mean_free_path_along_best_axis_1e-16_ohm_m2": 21.1, "resistivity_times_mean_free_path_along_worst_axis_1e-16_ohm_m2": 53.3, "spin_polarisation_of_current_percent": 22}, "ground_state": {"method": "r²SCAN", "program": "dft", "energy_above_hull_meV_per_atom": 37, "magnetic_order": "ferromagnetic"}, "notes_on_the_results": {"notes": ["The plasma frequency is 1.61 eV in the ab plane and 2.41 along c, with a root mean square of 1.91.", "The resistivity times λ is 53.3 × 10⁻¹⁶ Ω m² in the ab plane and 21.1 along c, with a harmonic mean of 35.3.", "The mean plasma frequency is 1.49 eV for the majority spin and 1.20 eV for the minority spin, which add in squares. In these sums the two spins have 0.60 and 0.08 states per eV and atom, with root-mean-square velocities of 1.85 and 4.02 × 10⁵ m/s. With one relaxation time, the current's spin polarisation is 22%, in favour of the majority spin.", "These figures aren't quite converged: between the two densest k-meshes that were used, the lowest, the middle and the highest plasma frequency differ by 0.01, 0.01 and 0.13 eV, and their root mean square by 3%."]}, "run_times": {"this_property": ["r²SCAN single point with band energies, 42 runs (18 atoms, 288 k-points, spin-polarised): from 33 s (bands at 24 k-points) to 2.9 min (bands at 668 k-points) on 16 vCPUs, summing to 85 min.", "BoltzTraP2, band interpolation and Boltzmann transport, 6 runs (18 atoms): from 4 s (20 bands, 24 irreducible k-points) to 41 s (21 bands, 1,785 irreducible k-points) on 4 vCPUs (AMD EPYC), summing to 68 s.", "BoltzTraP2, band interpolation and Boltzmann transport, 2 runs (18 atoms, 21 bands): 2.8 min (4,669 irreducible k-points) and 18 min (12,710 irreducible k-points) on 32 vCPUs.", "Together these used 34 vCPU-hours."]}}